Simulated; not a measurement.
{"formula": "YMnCo", "space_group": "Imma", "property": "optical response and colour of a metal", "method": {"name": "r²SCAN", "program": "dft", "known_error": "In our tests on 21 metals, its reflectance near 633 nm missed the measured one by 4 percentage points in the median, but by 19 to 28 in copper, TiN and AuAl₂, and in an earlier test by 38 in VN."}, "notes": ["The spectrum is that of independent particles, without local fields or spin–orbit coupling. The free electrons' damping isn't calculated, but taken as 0.1 eV. The transitions between bands are smeared by 0.1 eV, and their lifetimes, which would smooth peaks and dips, are left out.", "A reflectance is a flat surface's at normal incidence, and the colour is that of its mirror reflection in daylight. They and ε are means over polarisations. The film is free-standing and has that mean ε, and the sunlight is AM1.5G. The sphere is far smaller than the wavelength, and a value for a range is a mean over photon energy.", "These are the figures of the magnetic order that is given, and can change much with that order. The plasma energy and colour can be far off if the moments are false.", "The lowest plasmon is taken as the first energy at which ε₁ rises through zero with an ε₂ under 2, or under 5 if that zero is sharp. The strongest peak of energy loss can lie far higher. Over 8 eV ε₁ often grazes zero, so the plasmon can be many eV wide, and another zero could have counted. Its energy hasn't been tested against measurement.", "The remaining notes are on the crystal's structure and ground state.", "r²SCAN puts the magnetic metals Cr, Fe and Co too low in energy beside many of their compounds, so one that has been made can seem unstable, most of all where that element is among its competing phases.", "r²SCAN can give a metal moments that are too large, or that the real one lacks, and can choose the wrong order.", "r²SCAN's large moments on Mn made several metals' volumes over 5% too large in our tests."], "values": {"unscreened_plasma_energy_of_free_electrons_eV": 3.24, "least_unscreened_plasma_energy_over_polarisations_eV": 2.95, "polarisation_of_plasmon_and_onset": "along a", "lowest_plasmon_eV": 8.44, "interband_onset_eV": null, "reflectance_percent": {"450 nm": 54, "550 nm": 54, "633 nm": 59, "650 nm": 59}, "permittivity_at_633_nm": {"ε1": -3.6, "ε2": 22}, "interband_ε2": {"0.5 eV": 45, "0.75 eV": 42, "1 eV": 47, "1.25 eV": 35, "1.5 eV": 27, "2 eV": 21, "3 eV": 13, "5 eV": 6.3}, "plasmonic_quality_−ε1/ε2_at_633_nm": 0.16, "colour_CIELAB": {"L*": 79, "a*": 1, "b*": 1, "C*": 2}, "sunlight_absorbed_by_an_opaque_piece_percent": 41, "daylight_through_a_10_nm_film_percent": 23, "width_of_hyperbolic_range_eV": 0.0, "absorption_of_a_small_sphere_in_water_um2_per_um3": {"400 to 700 nm": 16, "700 to 1350 nm": 4.5}, "mean_interband_ε2_from_800_to_2500_nm": 39}, "structure": {"cell": {"a": 5.198, "b": 5.528, "c": 7.121}, "sites": [["Y", "4e", 0, 0.25, 0.6157], ["Mn", "4a", 0, 0, 0], ["Co", "4c", 0.25, 0.25, 0.25]], "relaxed_in": "r²SCAN", "starting_structure": "a calculated one from the Materials Project"}, "ground_state": {"method": "r²SCAN", "program": "dft", "energy_above_hull_meV_per_atom": 76, "magnetic_order": "ferromagnetic"}, "notes_on_the_results": {"notes": ["The free electrons' plasma energy is 3.24 eV (3.5 along a, 2.9 along b and 3.2 along c). The plasmon is given for light polarised along a, where the crystal conducts best. That polarisation's ε₁ first rises through zero at 0.60 eV, but with an ε₂ of 44 that is too damped to count as a plasmon. The lowest zero that is sharp, or has little loss, is the plasmon at 8.44 eV.", "For light polarised along a, the ε₂ of the transitions between bands is already over 1 at 0.3 eV, the lowest energy that is looked at, so no onset is given. A clear window, in which it stays under 1 just above the plasmon, is looked for only where the plasmon lies under 5 eV.", "The absorption of a small sphere of it in water has no strong, clear peak between 0.5 and 5 eV, but rises to 83 μm² per μm³ by 5 eV. The sphere's plasmon needs ε₁ near −3.5 and a small ε₂.", "From 1.35 eV to 1.82 eV, ε₁ is negative for one polarisation and positive for another, and that is the widest of several such stretches. But to count as hyperbolic it has to be larger in size than ε₂ in both, and no such range is 0.05 eV wide. Within that stretch it comes nearest at 1.62 eV, where ε is −0.17 + 26i along a, −2.1 + 27i along b and 2.1 + 28i along c."]}, "run_times": {"this_property": ["r²SCAN single point with independent-particle optics (6 atoms, 10×10×10 k-mesh, 109 bands, k·p interpolation between the k-points, spin-polarised): 76 s on 16 vCPUs (AMD EPYC)."]}}